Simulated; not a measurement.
{"formula": "K2Ag2TeO6", "space_group": "C2/m", "property": "Bader charges", "method": {"name": "r²SCAN, with Bader's analysis of the density", "program": "our DFT code", "known_error": "In our tests on over 100 crystals, our DFT code's and VASP's mean charges of an element differed by 0.01 e in the median, and by about 0.3 e at most, in perchlorates, where our DFT code's match a calculation with all the electrons."}, "notes": ["A Bader charge is not an oxidation state: in a salt it's usually smaller, and in an alloy it also counts how the atoms share the space.", "Our own script averages the atoms' charges, and gives any maximum of the density on a bond between two like atoms of a non-metal or metalloid to those atoms.", "The values leave out spin–orbit coupling.", "The remaining notes are on the crystal's structure and ground state.", "r²SCAN can choose the wrong magnetic order, or give one to a crystal that really has none."], "caution": "The crystal's structure or ground state is in some doubt; see the notes after the results.", "values": {"mean_charges_e": {"K": 0.86, "Ag": 0.93, "Te": 3.34, "O": -1.15}, "mean_basin_volumes_Å3": {"K": 19.0, "Ag": 17.0, "Te": 8.8, "O": 14.6}}, "structure": {"cell": {"a": 6.108, "b": 9.359, "c": 6.654, "beta": 113.81}, "sites": [["K", "4g", 0, 0.1846, 0], ["Ag", "4h", 0, 0.3327, 0.5], ["Te", "2c", 0, 0, 0.5], ["O", "4i", 0.223, 0, 0.3482], ["O", "8j", 0.1865, 0.148, 0.6951]], "relaxed_in": "r²SCAN", "starting_structure": "a calculated one, made by putting other elements into a structure from the Materials Project or the Crystallography Open Database and relaxing it with the learned potential PET-OMat"}, "ground_state": {"method": "r²SCAN", "program": "our DFT code", "energy_above_hull_meV_per_atom": 19, "magnetic_order": "antiferromagnetic"}, "notes_on_the_results": {"notes": ["The basins leave out 3% of the cell, where the density is under 0.001 electrons per bohr³.", "The remaining notes are on the crystal's structure and ground state.", "Without a U, the gap in r²SCAN of a compound with moments on an open d shell can be several times too narrow."]}, "run_times": {"this_property": ["Our DFT code, r²SCAN single point with Bader charges (22 atoms, 120 k-points, spin-polarised): 76 s on 16 vCPUs (Intel Xeon)."]}}